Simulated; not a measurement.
{"material": "amorphous SiO₂/largely crystalline HfO₂ with an oxide layer of 50% Cs and 50% Tl", "family": "dipole layers between amorphous silica and largely crystalline hafnia", "design": {"dopant": "Tl", "codopant": "Cs", "share": 50}, "added_cations_1e14_per_cm2": {"Cs": 3.63, "Tl": 3.63}, "method": "Learned potentials made this structure. NEP89 quenched the two films, and PET-MAD relaxed them, and then, with every mass set to 25 u, melted the middle of the stack at 5000 K, held it at 3200 K for 4.5 ps, cooled it to 1400 K in 9 ps and then to 100 K, and relaxed it. r²SCAN at 500 eV (PAW, Γ point, dipole correction) then relaxed it for up to 12 steps, towards 0.12 eV/Å. Atoms tagged 0 stayed where the potentials put them, and those tagged 2 moved as one body. The undoped stacks' and crystalline oxides' values were calculated beforehand in the DFT code, with the same PAW files. A threshold shift is the vacuum step of a blank, which is the same stack with a layer of HfO₂, less this stack's.", "check_against_measurements": "This method missed its check: for six elements, differences between mean shifts were 0.32 V off, where 0.25 was allowed and predicting no change gives 0.44. That supports a large change's direction, and not its size. The other quantities are unchecked. No measured shift was compared for Cs. No measured shift was compared for Tl.", "limits": "There is no silicon channel, gate metal or fixed charge, and the layer was put at the interface by hand. The potentials have no explicit long-range electrostatics. PET-MAD's energies favour large dipoles more than r²SCAN's do, so it probably exaggerates differences between layers. The slab's free faces can set its gap. The melt's height is fixed by an assumed volume for each oxide, which the added thickness mostly repeats.", "note": "This is one small glass. Its step scatters from glass to glass by 0.6 to 1.2 V, depending on the layer, so only the mean of many is a prediction. A state's shares are as the DFT code divides it among the atoms, and another division would give other shares.", "zero_of_the_shifts": "The blank only adds HfO₂ to HfO₂, which should shift nothing, yet its vacuum step lies 0.26 ± 0.05 V from that of the stack with no layer, for an unknown cause. So the zero of these shifts is unsure by about that much, and those from the blank were mostly more negative than the measured ones.", "threshold_shift_of_all_cells_V": {"mean": -1.722, "standard_error": 0.103, "cells": 122, "mean_from_the_stack_with_no_layer": -1.457}, "r2SCAN": {"vacuum_step_hafnia_less_silica_eV": 0.416, "slab_gap_eV": 3.11, "highest_filled_state_shares": {"O": 0.84, "Si": 0.0, "Hf": 0.04, "Tl": 0.11, "Cs": 0.01}, "lowest_empty_state_shares": {"O": 0.34, "Si": 0.03, "Hf": 0.03, "Tl": 0.48, "Cs": 0.12}, "threshold_shift_V": -1.333, "largest_force_left_eV_per_angstrom": 0.105, "dopants": {"Cs": {"effective_coordination_number": 4.13, "oxygen_bond_angstrom": 3.092, "share_of_its_oxygens_on_Si": 0.44, "share_of_its_oxygens_on_Hf": 0.56}, "Tl": {"effective_coordination_number": 2.68, "oxygen_bond_angstrom": 2.485, "share_of_its_oxygens_on_Si": 0.12, "share_of_its_oxygens_on_Hf": 0.88}}, "Si_O_Si_bridges": 47, "oxygens_on_one_Si": 2, "O_O_bonds": 0}, "structure_from_the_learned_potentials": {"cell_angstrom": [10.5, 10.5, 30.0], "elements": "O O O O O O O O O O Si O O Si O Si O Si Si Si O O Si O Si Si O O O O O O O O O Si Si Si Si O O O O Si Si Si Si O O O O O O Si O Si Si Si O Si Si O O O Si O O O O O O O O O Hf O O Hf O O O O Hf Hf O Hf Hf O O O O O O O Hf Hf Hf O O O Hf O O O O Hf O O O O O Hf Hf O O O O Hf O O O Hf Hf O O Hf Hf O O O Hf O Hf O O Hf Hf O Hf O Hf O O O Tl O Cs Tl Cs O Cs O Tl Cs O Tl", "tags": "111111010110011001101100110001111110100000001100101011010100010101000000212212122222111121121111122112211112221212222211212122112222211111212211111111111111", "positions_angstrom": [[0.135, 3.518, 13.453], [4.214, 6.556, 12.74], [10.106, 0.813, 13.056], [1.263, 0.41, 10.064], [9.991, 4.858, 11.042], [8.937, 8.837, 12.925], [4.453, 9.65, 6.817], [9.29, 10.195, 10.794], [8.537, 1.467, 6.369], [8.592, 6.985, 10.918], [3.522, 5.279, 11.887], [7.376, 3.233, 5.056], [0.946, 4.693, 7.058], [3.582, 2.253, 12.414], [5.761, 0.06, 10.62], [6.876, 3.673, 8.979], [5.668, 2.308, 6.581], [5.844, 0.129, 12.226], [1.71, 1.96, 10.225], [7.638, 4.477, 6.097], [7.554, 4.689, 10.046], [6.957, 2.125, 9.507], [7.037, 1.801, 5.841], [3.736, 7.984, 8.876], [0.643, 1.939, 13.824], [10.339, 10.278, 9.575], [4.227, 7.091, 6.47], [0.634, 2.072, 6.649], [2.06, 8.692, 6.951], [0.605, 1.679, 15.358], [4.087, 3.839, 12.434], [3.873, 5.678, 10.338], [7.414, 0.419, 12.644], [0.782, 2.703, 11.294], [1.892, 5.136, 12.094], [10.15, 5.696, 7.081], [8.497, 7.254, 12.566], [1.544, 3.213, 7.387], [5.978, 0.838, 9.228], [6.539, 0.26, 5.464], [0.088, 8.867, 8.783], [5.784, 6.479, 8.446], [7.687, 3.846, 7.595], [4.573, 2.698, 7.706], [5.46, 7.618, 12.35], [4.707, 6.89, 9.582], [0.469, 8.68, 7.201], [9.09, 5.178, 5.956], [5.536, 7.626, 10.748], [5.279, 3.87, 8.621], [5.27, 9.19, 12.814], [10.352, 9.984, 6.425], [3.2, 1.957, 10.867], [8.962, 10.374, 12.37], [9.738, 0.863, 8.556], [0.548, 4.141, 11.998], [5.798, 6.813, 6.839], [8.923, 5.613, 10.094], [4.536, 1.378, 8.662], [9.944, 0.983, 6.955], [3.575, 8.362, 7.287], [6.868, 7.118, 12.958], [6.461, 5.6, 6.01], [2.289, 1.897, 13.34], [6.073, 9.755, 6.68], [4.889, 1.332, 12.81], [9.519, 5.755, 8.574], [6.605, 8.215, 6.528], [3.15, 3.108, 7.046], [6.627, 10.364, 8.096], [1.504, 2.949, 8.974], [10.481, 7.232, 6.684], [4.651, 1.37, 23.127], [9.986, 5.331, 21.374], [1.149, 8.091, 24.517], [1.146, 9.345, 22.934], [8.248, 7.591, 19.046], [6.398, 5.506, 23.416], [9.347, 6.307, 13.468], [1.151, 6.619, 23.129], [6.397, 4.132, 24.887], [8.145, 9.347, 22.934], [9.898, 5.508, 23.416], [4.65, 2.839, 24.518], [4.821, 7.31, 19.324], [1.144, 4.052, 20.853], [1.097, 9.303, 20.751], [1.067, 5.284, 19.252], [8.148, 6.622, 23.126], [6.189, 5.181, 17.869], [1.482, 0.036, 19.137], [1.152, 4.093, 22.937], [3.873, 4.751, 19.038], [6.556, 7.913, 21.0], [9.927, 6.575, 19.706], [6.648, 6.346, 19.475], [3.095, 1.15, 19.56], [2.9, 1.692, 24.944], [2.898, 4.133, 24.895], [9.88, 7.976, 21.097], [6.413, 0.958, 19.287], [9.894, 1.693, 24.944], [2.9, 6.943, 24.944], [7.907, 10.19, 18.996], [4.36, 4.09, 15.948], [2.81, 6.607, 19.227], [2.883, 5.332, 21.323], [6.398, 9.383, 24.892], [8.149, 1.375, 23.118], [4.649, 6.622, 23.125], [2.921, 0.008, 21.324], [9.896, 0.257, 23.417], [4.392, 3.999, 20.838], [6.397, 6.94, 24.943], [9.898, 6.943, 24.942], [4.654, 9.346, 22.932], [4.646, 4.094, 22.936], [2.898, 0.257, 23.416], [2.854, 8.044, 20.751], [6.394, 10.486, 21.227], [1.148, 1.37, 23.134], [4.733, 8.902, 20.781], [4.65, 8.091, 24.516], [9.89, 10.443, 21.279], [2.899, 9.384, 24.885], [8.148, 2.841, 24.513], [4.971, 3.525, 17.694], [7.538, 2.4, 19.918], [8.148, 4.099, 22.931], [6.403, 1.69, 24.941], [8.148, 8.091, 24.518], [9.897, 4.134, 24.888], [6.401, 0.254, 23.416], [2.653, 2.736, 20.777], [10.145, 2.847, 20.57], [8.425, 3.793, 20.844], [8.204, 9.192, 20.737], [2.826, 7.048, 17.313], [1.148, 2.843, 24.521], [4.614, 10.255, 19.206], [2.899, 5.505, 23.421], [9.893, 9.384, 24.889], [6.283, 5.006, 21.072], [3.206, 2.16, 17.766], [1.894, 3.991, 16.303], [8.438, 5.118, 19.383], [1.327, 7.866, 13.639], [1.391, 9.002, 17.106], [7.844, 8.927, 16.368], [6.1, 1.813, 17.404], [7.241, 4.13, 14.285], [0.929, 7.867, 19.112], [4.188, 0.66, 16.177], [9.827, 1.759, 17.922], [4.933, 2.4, 19.784], [4.799, 6.571, 16.169]]}, "structure_after_r2SCAN": {"cell_angstrom": [10.5, 10.5, 30.0], "elements": "O O O O O O O O O O Si O O Si O Si O Si Si Si O O Si O Si Si O O O O O O O O O Si Si Si Si O O O O Si Si Si Si O O O O O O Si O Si Si Si O Si Si O O O Si O O O O O O O O O Hf O O Hf O O O O Hf Hf O Hf Hf O O O O O O O Hf Hf Hf O O O Hf O O O O Hf O O O O O Hf Hf O O O O Hf O O O Hf Hf O O Hf Hf O O O Hf O Hf O O Hf Hf O Hf O Hf O O O Tl O Cs Tl Cs O Cs O Tl Cs O Tl", "tags": "111111010110011001101100110001111110100000001100101011010100010101000000212212122222111121121111122112211112221212222211212122112222211111212211111111111111", "positions_angstrom": [[0.162, 3.52, 13.44], [4.238, 6.531, 12.721], [10.109, 0.822, 13.11], [1.309, 0.4, 9.998], [10.018, 4.822, 11.009], [8.993, 8.81, 12.926], [4.453, 9.65, 6.817], [9.356, 10.209, 10.823], [8.537, 1.467, 6.369], [8.629, 6.97, 10.927], [3.552, 5.256, 11.874], [7.376, 3.233, 5.056], [0.946, 4.693, 7.058], [3.606, 2.245, 12.41], [5.781, 0.049, 10.609], [6.876, 3.673, 8.979], [5.668, 2.308, 6.581], [5.867, 0.104, 12.222], [1.724, 1.95, 10.223], [7.638, 4.477, 6.097], [7.561, 4.689, 10.033], [6.961, 2.123, 9.484], [7.037, 1.801, 5.841], [3.736, 7.984, 8.876], [0.668, 1.953, 13.847], [10.359, 10.284, 9.579], [4.227, 7.091, 6.47], [0.634, 2.072, 6.649], [2.06, 8.692, 6.951], [0.634, 1.761, 15.391], [4.125, 3.821, 12.409], [3.886, 5.673, 10.32], [7.438, 0.372, 12.633], [0.757, 2.651, 11.28], [1.921, 5.084, 12.048], [10.15, 5.696, 7.081], [8.535, 7.239, 12.579], [1.544, 3.213, 7.387], [5.978, 0.838, 9.228], [6.539, 0.26, 5.464], [0.088, 8.867, 8.783], [5.784, 6.479, 8.446], [7.687, 3.846, 7.595], [4.573, 2.698, 7.706], [5.487, 7.596, 12.359], [4.712, 6.894, 9.594], [0.469, 8.68, 7.201], [9.09, 5.178, 5.956], [5.55, 7.622, 10.75], [5.279, 3.87, 8.621], [5.299, 9.17, 12.808], [10.352, 9.984, 6.425], [3.207, 1.969, 10.858], [9.003, 10.355, 12.403], [9.738, 0.863, 8.556], [0.567, 4.107, 11.975], [5.798, 6.813, 6.839], [8.937, 5.6, 10.105], [4.536, 1.378, 8.662], [9.944, 0.983, 6.955], [3.575, 8.362, 7.287], [6.906, 7.108, 12.944], [6.461, 5.6, 6.01], [2.304, 1.907, 13.328], [6.073, 9.755, 6.68], [4.896, 1.299, 12.781], [9.519, 5.755, 8.574], [6.605, 8.215, 6.528], [3.15, 3.108, 7.046], [6.627, 10.364, 8.096], [1.504, 2.949, 8.974], [10.481, 7.232, 6.684], [4.519, 1.672, 23.109], [9.853, 5.64, 21.345], [1.016, 8.394, 24.499], [1.014, 9.648, 22.916], [8.113, 7.894, 19.022], [6.265, 5.809, 23.399], [9.362, 6.262, 13.473], [1.019, 6.922, 23.111], [6.265, 4.434, 24.869], [8.013, 9.65, 22.916], [9.766, 5.811, 23.399], [4.518, 3.142, 24.501], [4.697, 7.626, 19.281], [1.008, 4.363, 20.848], [0.963, 9.599, 20.739], [0.946, 5.581, 19.228], [8.016, 6.925, 23.109], [6.07, 5.474, 17.822], [1.37, 0.332, 19.117], [1.019, 4.396, 22.919], [3.756, 5.062, 19.026], [6.426, 8.204, 20.979], [9.797, 6.88, 19.683], [6.514, 6.651, 19.464], [2.971, 1.452, 19.585], [2.768, 1.994, 24.926], [2.766, 4.435, 24.877], [9.744, 8.274, 21.076], [6.274, 1.269, 19.274], [9.761, 1.996, 24.926], [2.768, 7.246, 24.927], [7.765, 10.499, 18.973], [4.136, 4.394, 15.972], [2.679, 6.914, 19.192], [2.751, 5.64, 21.298], [6.266, 9.686, 24.874], [8.017, 1.677, 23.1], [4.516, 6.924, 23.107], [2.789, 0.31, 21.304], [9.764, 0.56, 23.4], [4.255, 4.31, 20.834], [6.265, 7.243, 24.926], [9.766, 7.245, 24.925], [4.522, 9.649, 22.914], [4.513, 4.397, 22.918], [2.766, 0.56, 23.399], [2.734, 8.351, 20.717], [6.26, 10.789, 21.195], [1.015, 1.672, 23.116], [4.605, 9.202, 20.76], [4.518, 8.394, 24.499], [9.758, 10.744, 21.237], [2.766, 9.687, 24.868], [8.016, 3.144, 24.495], [4.822, 3.838, 17.692], [7.396, 2.722, 19.888], [8.016, 4.402, 22.913], [6.271, 1.993, 24.924], [8.015, 8.394, 24.5], [9.765, 4.437, 24.87], [6.268, 0.557, 23.398], [2.518, 3.049, 20.767], [10.008, 3.17, 20.526], [8.29, 4.106, 20.823], [8.072, 9.498, 20.728], [2.688, 7.316, 17.268], [1.016, 3.145, 24.503], [4.48, 10.562, 19.184], [2.767, 5.807, 23.404], [9.761, 9.687, 24.871], [6.156, 5.308, 21.041], [3.031, 2.474, 17.769], [1.726, 4.13, 16.41], [8.311, 5.418, 19.344], [1.395, 7.31, 14.264], [1.228, 9.372, 17.105], [7.672, 9.271, 16.394], [5.956, 2.13, 17.384], [7.658, 4.412, 15.027], [0.802, 8.169, 19.094], [3.971, 0.959, 16.178], [9.699, 1.972, 17.987], [4.794, 2.706, 19.773], [4.7, 6.824, 16.148]]}, "run_times": ["melt and quench of 2 cells with the learned potential PET-MAD, 64 runs (156 atoms): 1,880 to 4,487 s each on 4 vCPUs (AMD EPYC, Intel Xeon).", "r²SCAN relaxation, 124 runs (156 atoms): 123 to 1,184 s each on 16 vCPUs (AMD EPYC, Intel Xeon).", "HSE06 single point, 4 runs (156 atoms): 455 to 1,571 s each on 16 vCPUs (AMD EPYC, Intel Xeon)."]}